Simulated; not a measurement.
{"formula": "Rb2CeCl8", "space_group": "C2/m", "property": "Bader charges", "method": {"name": "r²SCAN+rVV10, with Bader's analysis of the density", "program": "our DFT code", "known_error": "In our tests on over 100 crystals, our DFT code's and VASP's mean charges of an element differed by 0.01 e in the median, and by about 0.3 e at most, in perchlorates, where our DFT code's match a calculation with all the electrons."}, "notes": ["Sites are numbered by element in the order of the structure's list, and are given only where an element's atoms differ by 0.05 e or more.", "A Bader charge is not an oxidation state: in a salt it's usually smaller, and in an alloy it also counts how the atoms share the space.", "Our own script averages the atoms' charges, and gives any maximum of the density on a bond between two like atoms of a non-metal or metalloid to those atoms.", "The remaining notes are on the crystal's structure and ground state.", "The gap of a halide in r²SCAN+rVV10 is typically 25 to 35% too narrow, by our tests."], "caution": "The crystal's structure or ground state is in some doubt; see the notes after the results.", "values": {"mean_charges_e": {"Rb": 0.89, "Ce": 2.22, "Cl": -0.5}, "charges_of_unlike_sites_e": {"Cl1": -0.59, "Cl2": -0.07, "Cl3": -0.67}, "mean_basin_volumes_Å3": {"Rb": 29.1, "Ce": 17.7, "Cl": 33.7}}, "structure": {"cell": {"a": 10.148, "b": 9.109, "c": 8.286, "beta": 111.77}, "sites": [["Rb", "4i", 0.2334, 0, 0.6225], ["Ce", "2a", 0, 0, 0], ["Cl", "4i", 0.2629, 0, 0.0168], ["Cl", "4i", 0.4281, 0, 0.3738], ["Cl", "8j", 0.0647, 0.1919, 0.2566]], "relaxed_in": "r²SCAN+rVV10", "starting_structure": "a calculated one from the Alexandria database"}, "ground_state": {"method": "r²SCAN+rVV10", "program": "our DFT code", "energy_above_hull_meV_per_atom": 50, "magnetic_order": "none"}, "notes_on_the_results": {"notes": ["The basins leave out 3% of the cell, where the density is under 0.001 electrons per bohr³.", "The remaining notes are on the crystal's structure and ground state.", "The crystal's relaxation moved far from the starting structure."]}, "run_times": {"this_property": ["Our DFT code, r²SCAN+rVV10 single point with Bader charges (11 atoms, 147 k-points): 34 s on 16 vCPUs (Intel Xeon)."]}}